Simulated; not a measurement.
{"formula": "La4O4Se3", "space_group": "Amm2", "property": "point defect", "of": {"defect": "Se vacancy", "site": ["Se", "4c", 0.3549, 0, 0.3568]}, "method": {"name": "r²SCAN supercell at one k-point, searched from several starting structures in PBEsol, corrected for its size, and set against HSE06's band edges", "program": "VASP 6.6.1, with our DFT code for the band edges and the permittivity, and pydefect 0.10.1 for the correction", "known_error": "Seven anion vacancies' levels were 0.6 eV from measured ones on average; formation energies were 0.5 eV off for Schottky and Frenkel pairs, nearly all in halides, and a like calculation of neutral oxygen vacancies was 0.8 eV off."}, "notes": ["Only the nearest neighbours are listed, so longer bonds may be left out.", "The remaining notes are on the crystal's structure and ground state.", "The gap in r²SCAN is typically 20 to 30% too narrow, by our tests."], "caution": "Some of these results are doubtful; see the notes after them.", "values": {"stable_charges": null, "transition_levels": null, "formation_energy_with_fermi_level_at_valence_band_top_eV": null, "formation_energy_with_fermi_level_in_mid_gap_eV": null}, "structure": {"cell": {"a": 8.57, "b": 4.107, "c": 13.242}, "sites": [["La", "2a", 0, 0, 0], ["La", "2b", 0.5, 0, 0.0174], ["La", "4c", 0.2368, 0, 0.6844], ["O", "2a", 0, 0, 0.5864], ["O", "2b", 0.5, 0, 0.6148], ["O", "4c", 0.2439, 0, 0.0892], ["Se", "2a", 0, 0, 0.3105], ["Se", "4c", 0.3549, 0, 0.3568]], "relaxed_in": "r²SCAN", "starting_structure": "a measured one from the Crystallography Open Database"}, "ground_state": {"method": "r²SCAN", "program": "our DFT code", "energy_above_hull_meV_per_atom": 0, "magnetic_order": "none"}, "notes_on_the_results": {"notes": ["Charges from +2 to −2 were calculated, in a supercell of 55 atoms whose images lie 11.0 Å apart. There, at one mean-value k-point, away from Γ, VASP relaxed 15 defect structures with PBEsol, and then, with r²SCAN, the best at each charge that the defect held. A relaxation stops, often at its first step in the second functional, once it is predicted to gain under 4 meV more in the first or 8 meV in the second, and that gain is counted. One that runs out of steps may have up to 50 meV left. The size correction (after Kumagai and Oba) uses a static permittivity of 13 to 39 by axis. Of two sites it is on the one that is lowest at a charge of 0, by 0.09 eV in PBEsol. Its other charges were started only there, and on another site its levels may differ.", "The band edges are HSE06's, by our DFT code, 2.3 eV apart. Aligned by the mean electrostatic potential, HSE06's valence-band top lies 0.20 eV below r²SCAN's, and its conduction-band bottom 0.23 eV above r²SCAN's, whose gap is 1.83 eV with the supercell's settings. Unless it is said below, a deep level stays put while those edges move, so its depth changes by that edge's shift.", "The defect's levels aren't settled, since at a charge of +2 the whole cell rearranged. Started from the same rearrangement, the perfect supercell gains nothing that matters in PBEsol, so the rearrangement is the defect's own, and reaches too far for this cell.", "The study goes on without counting those runs of the defect, so none of the numbers below is settled. That leaves no calculated state at a charge of +2, though one there may be stable. It may lie far lower, so any formation energy below may be far too high, and any charge beyond those that were calculated is a guess. As the Fermi level rises through the gap, the defect's charge goes from 0 to −2. (0/−2) lies 1.62 eV above the valence-band top and 0.63 eV below the conduction-band bottom. It takes more than one electron at once (negative U), and there the charge −1 lies 0.22 eV higher.", "At a charge of 0, one Se atom nearby moves 1.3 Å, to lie between two empty sites, and then has 6 La at 3.19 to 3.51 Å and 5 O at 3.56 to 3.81 Å. At a charge of −2, one Se atom nearby moves 1.5 Å, to lie between two empty sites, and then has 4 La at 3.11 Å, 3 O at 3.49 to 3.77 Å and 2 Se at 3.56 to 3.71 Å.", "Formation energy, not settled: 0.22 eV with the Fermi level in mid-gap (0.22 eV at the valence-band top and −1.04 eV at the conduction-band bottom), under the conditions of growth that favour the defect most, with a chemical potential, counted from the element at 0 K, of −0.46 eV for Se, in equilibrium with solid La₂O₂Se from the Materials Project. Under the conditions that favour it least, it costs 0.46 eV more. Where the energy is below zero, the defect would form until it had moved the Fermi level.", "At a charge of −2 the defect can capture a hole from the valence-band top, which frees 1.40 eV. Its luminescence isn't settled, since its levels aren't, so these numbers are only for information. The atoms then move, by 18.3 amu^½ Å in mass-weighted distance, and give 0.43 eV to phonons, so the emission peaks at 0.97 eV. Of that relaxation, 0.12 eV is the correction for the cell's size, mostly for the ions' polarisation beyond it. The motion and its forces are only those within the cell. By the forces that set off that motion, the phonons' mean energy is 10 meV, and so the Huang–Rhys factor is 45. That makes the band 0.15 eV wide at half its height in the cold, and 0.35 eV at 300 K. The two states' parabolas cross 0.55 eV up, which is the classical barrier to capture without light. Any error in HSE06's gap passes into these energies. This capture is at the level (−1/−2), 1.40 eV above the valence-band top and 0.85 eV below the conduction-band bottom. That isn't among the levels above, since the state at a charge of −1 misses being stable by 0.22 eV where it comes nearest. In that state, with one unpaired electron and 59% of the atoms' spin on two Se, one Se atom nearby moves 1.3 Å, to lie between two empty sites, and then has 6 La at 3.19 to 3.49 Å and 5 O at 3.55 to 3.81 Å.", "At a charge of +2, −1 and −2 at least one starting structure didn't settle, or rearranged the whole cell, and is left out.", "These further numbers aren't settled. A state at a charge of +2 isn't counted, since the whole cell rearranged. If it is counted, then by r²SCAN's own states, at +2, 0, −1 and −2, (+2/0) lies 0.54 eV above the valence-band top."]}, "run_times": {"this_property": ["Our DFT code, r²SCAN single point (11 atoms, 48 k-points): 7 s on 4 vCPUs (Intel Xeon 6975P-C).", "Our DFT code, HSE06 single point with band energies (11 atoms, 48 k-points, bands at 2 k-points): 2.1 min on 16 vCPUs (Intel Xeon).", "Our DFT code, r²SCAN single point with band energies (11 atoms, 96 k-points, bands at 4 k-points): 19 s on 4 vCPUs (Intel Xeon).", "Our DFT code, r²SCAN DFPT Γ-point phonons, permittivity and Born charges with their ground state (11 atoms, 80 k-points, 605-point k-mesh for the density and further k-points of its own for the field's response): 2.4 min on 16 vCPUs (AMD EPYC).", "pydefect, finite-size charge corrections, 16 runs: 2 to 3 s each on 4 vCPUs (AMD EPYC), summing to 40 s.", "Its runs, timed or not, include those on the perfect crystal, and any on an element, but not those behind its hull of competing phases."]}}